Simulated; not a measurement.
{"formula": "SrHgGa2Cl8", "space_group": "R-3", "property": "Bader charges", "method": {"name": "r²SCAN+rVV10, with Bader's analysis of the density", "program": "our DFT code", "known_error": "In our tests on over 100 crystals, our DFT code's and VASP's mean charges of an element differed by 0.01 e in the median, and by about 0.3 e at most, in perchlorates, where our DFT code's match a calculation with all the electrons."}, "notes": ["Sites are numbered by element in the order of the structure's list, and are given only where an element's atoms differ by 0.05 e or more.", "A Bader charge is not an oxidation state: in a salt it's usually smaller, and in an alloy it also counts how the atoms share the space.", "Our own script averages the atoms' charges, and gives any maximum of the density on a bond between two like atoms of a non-metal or metalloid to those atoms.", "The values leave out spin–orbit coupling.", "The remaining notes are on the crystal's structure and ground state.", "The gap of a halide in r²SCAN+rVV10 is typically 25 to 35% too narrow, by our tests."], "caution": "The crystal's structure or ground state is in some doubt; see the notes after the results.", "structure": {"cell": {"a": 6.529, "c": 27.624}, "sites": [["Sr", "3a", 0, 0, 0], ["Hg", "3b", 0, 0, 0.5], ["Ga", "6c", 0, 0, 0.2422], ["Cl", "6c", 0, 0, 0.1655], ["Cl", "18f", 0.0303, 0.3263, 0.2736]], "relaxed_in": "r²SCAN+rVV10", "starting_structure": "a calculated one from the Alexandria database"}, "values": {"mean_charges_e": {"Sr": 1.66, "Hg": 0.02, "Ga": 1.67, "Cl": -0.63}, "charges_of_unlike_sites_e": {"Cl1": -0.56, "Cl2": -0.65}, "mean_basin_volumes_Å3": {"Sr": 19.4, "Hg": 39.8, "Ga": 11.0, "Cl": 32.3}}, "ground_state": {"method": "r²SCAN+rVV10", "program": "our DFT code", "energy_above_hull_meV_per_atom": 70, "magnetic_order": "none"}, "notes_on_the_results": {"notes": ["The remaining notes are on the crystal's structure and ground state.", "The crystal's relaxation moved far from the starting structure.", "The crystal's strongest bonds, judged by their lengths, formed layers before its relaxation, and now form a three-dimensional network."]}, "run_times": {"this_property": ["Our DFT code, r²SCAN+rVV10 single point with Bader charges (12 atoms, 196 k-points): 16 s on 16 vCPUs (Intel Xeon)."]}}